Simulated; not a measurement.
{"formula": "Sb2S3", "space_group": "C2/m", "property": "pair of antisites", "of": {"defect": "S and Sb on each other's sites", "charge": 0}, "method": {"name": "r²SCAN+rVV10 supercell, relaxed in a fixed cell", "program": "dft", "known_error": "It wasn't checked against measurement; in our tests larger cells changed it by up to 0.52 eV, and may change it by more where the two atoms aren't neighbours or leave their sites."}, "notes": ["Two nearby atoms of unlike elements, from among S and Sb, were exchanged in a supercell of 60 atoms that repeats every 11.4 Å, and all atoms were relaxed in the fixed cell.", "Only the neutral defect was calculated, though in a crystal with a gap a charged one may cost less.", "An element's sites are numbered in the order in which the structure lists them.", "The values leave out spin–orbit coupling.", "The remaining notes are on the crystal's structure and ground state.", "The gap in r²SCAN+rVV10 is typically 20 to 30% too narrow, by our tests."], "caution": "The crystal's structure or ground state is in some doubt; see the notes after the results.", "values": {"energy_to_exchange_two_nearby_atoms_eV": 1.56}, "structure": {"cell": {"a": 14.374, "b": 3.793, "c": 9.482, "beta": 97.82}, "sites": [["Sb", "4i", 0.0068, 0, 0.2928], ["Sb", "4i", 0.2461, 0, 0.6832], ["S", "4i", 0.1509, 0, 0.1715], ["S", "4i", 0.3533, 0, 0.5034], ["S", "4i", 0.4301, 0, 0.1468]], "relaxed_in": "r²SCAN+rVV10", "starting_structure": "a guess, made by putting other elements into another crystal's structure, and relaxing or resizing it with learned potentials"}, "ground_state": {"method": "r²SCAN+rVV10", "program": "dft", "energy_above_hull_meV_per_atom": 41, "magnetic_order": "none"}, "notes_on_the_results": {"notes": ["The cheapest pair is S3–Sb1 (2.51 Å), whose exchange takes 1.56 eV.", "The mean distance to the atoms that were nearest to each site goes from 2.51 to 2.77 Å with Sb on S3's site (1 Sb and 1 S, which end at 2.53 to 3.01 Å) and from 2.51 to 2.64 Å with S on Sb1's site (2 S and 1 Sb, which end at 2.10 to 3.30 Å). Those atoms are each site's nearest before the swap, and needn't be so afterwards. The distances that shorten by 0.4 Å or more, to under 3.6 Å, are 1 S–S from 2.51 to 2.10 Å, 1 S–Sb from 3.65 to 2.50 Å, 1 S–Sb from 3.21 to 2.71 Å, 1 S–Sb from 3.62 to 3.12 Å and 2 S–Sb from 3.65 to 3.22 Å. In all, 2 S and 1 Sb move by 0.7 Å.", "The crystal's gap in r²SCAN+rVV10 is 1.35 eV, and the swap leaves no level deep in it, and no free electrons or holes.", "A learned potential (PET-OMat) gave DFT its first guesses. It also pushed the atoms around this pair to look for other minima, and the lowest that it reached in that way led DFT to a higher form. Also relaxed: S1–Sb2 (2.67 Å) from its first guess, 0.23 eV higher; S1–Sb1 (2.50 Å) from a pushed guess, 0.48 eV higher; S1–Sb2 (2.67 Å) from a pushed guess, 0.59 eV higher; S3–Sb1 (2.51 Å) from a pushed guess, 0.80 eV higher; S1–Sb1 (2.50 Å) from its first guess, 0.85 eV higher. Further pairs were relaxed only with that potential, which puts S3–Sb2 (3.70 Å), S2–Sb2 (2.45 Å) and S2–Sb1 (3.21 Å) higher, though it can misrank them. The relaxation kept any symmetry that the pair has, which may be all that stops its atoms from going back.", "The remaining notes are on the crystal's structure and ground state.", "Started from a learned potential's guess instead, DFT relaxes the crystal into another form, with space group C2/m and 24.91 Å³ per atom, which is 13 meV per atom lower.", "The crystal lies 41 meV per atom above another structure of this formula, one from the Materials Project in space group Pnma."]}, "run_times": {"this_property": ["The learned potential PET-OMat, relaxations of a supercell with an antisite pair (60 atoms, 6 defect positions): 42 s on 16 vCPUs (AMD EPYC).", "r²SCAN+rVV10 relaxation in a fixed cell, 7 runs (60 atoms, 4 k-points): from 28 s (9 steps) to 68 s (10 steps) on 16 vCPUs (Intel Xeon), summing to 5.9 min.", "r²SCAN+rVV10 single point, 13 runs (60 atoms): from 17 s (4 k-points, spin-polarised) to 47 s (16 k-points) on 16 vCPUs, summing to 7.3 min.", "r²SCAN+rVV10 single point, 2 runs (10 atoms): 9 s (24 k-points) and 16 s (96 k-points) on 4 vCPUs (Intel Xeon).", "Together these used 3.7 vCPU-hours.", "Its runs, timed or not, include those on the perfect crystal."]}}